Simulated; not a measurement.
{"formula": "BiF3", "space_group": "Pnma", "property": "phonon spectrum", "method": {"name": "harmonic phonons by finite displacements in r²SCAN", "program": "The DFT code for the forces and phonopy 4.13 for the interpolation, with our own scripts for the force constants and sums", "known_error": "In our tests of r²SCAN on insulators without moments, the highest optical frequency at Γ, without any longitudinal shift, was typically 1.3% from the measured one (91 crystals) and the entropy at 298 K 1.2% (62), with nine in ten within about 6 and 4%, but one soft polar mode was 30% too low."}, "notes": ["The force constants are from frozen waves at 8 distinct wavevectors, on a superlattice that is at least 9 Å across.", "The LO–TO splitting is from Born charges and ε∞ found by perturbation theory with r²SCAN.", "The optical frequencies at Γ are without the shift of the longitudinal modes.", "On a superlattice under 10 Å across the displacements may be off by 5% or more, since it has few of the long waves on which they rest.", "The sums over the modes are given whether or not the crystal survives to each temperature, and leave out anharmonicity and thermal expansion.", "An instability between the calculated wavevectors could be missed, as could a weak one to a uniform strain.", "The Debye temperature is that of a Debye spectrum with the same mean frequency, and can lie far from the usual one, which rests on the sound waves.", "The dispersion's lines are in the reciprocal axes of the conventional cell, and run from Γ up to the wave that doubles the primitive cell. A point with * is interpolated, which is least sure for the lowest branches, and can make a real mode imaginary. At ζ = 0 the longitudinal modes have their shift for that direction. On a superlattice under 10 Å across, a low mode with * can be off by half or more, as one was in our test of HfVGe.", "Wavevectors q are in the reciprocal axes of the conventional cell.", "The vibrations are calculated without spin–orbit coupling, which can shift them with such heavy atoms.", "The remaining notes are on the crystal's structure and ground state.", "Without spin–orbit coupling, the gap in r²SCAN of a compound of Pb, Bi or Po can be far wider than the real one, as it is in PbTe and Bi₂Te₃.", "With spin–orbit coupling a gap in r²SCAN is usually too narrow, so it needn't be nearer the real one than the gap without."], "structure": {"cell": {"a": 6.554, "b": 7.05, "c": 4.814}, "sites": [["Bi", "4c", 0.1373, 0.25, 0.0358], ["F", "4c", 0.4633, 0.25, 0.8759], ["F", "8d", 0.1641, 0.5593, 0.8592]], "relaxed_in": "r²SCAN", "starting_structure": "a calculated one from the Materials Project"}, "values": {"has_imaginary_modes": false, "highest_frequency_cm-1": 476, "optical_frequencies_at_gamma_cm-1": [44, 67, 81, 84, 88, 94, 94, 95, 100, 121, 126, 129, 134, 141, 143, 144, 160, 176, 179, 182, 189, 195, 196, 204, 213, 216, 216, 222, 227, 248, 251, 262, 265, 273, 273, 280, 304, 313, 317, 323, 338, 342, 415, 441, 461], "highest_longitudinal_frequency_at_gamma_cm-1": 475, "frequencies_at_zone_boundary_cm-1": {"q = (0, 1/2, 0)": [38, 38, 47, 47, 74, 74, 84, 84, 90, 90, 103, 103, 127, 127, 147, 147, 151, 151, 162, 162, 178, 178, 189, 189, 197, 197, 198, 198, 237, 237, 240, 240, 263, 263, 265, 265, 281, 281, 305, 305, 319, 319, 340, 340, 434, 434, 443, 443], "q = (1/2, 0, 1/2)": [38, 38, 49, 49, 59, 59, 99, 99, 107, 107, 110, 110, 129, 129, 152, 152, 154, 154, 156, 156, 157, 157, 185, 185, 186, 186, 203, 203, 227, 227, 247, 247, 261, 261, 263, 263, 267, 267, 289, 289, 312, 312, 322, 322, 435, 435, 437, 437], "q = (1/2, 1/2, 1/2)": [39, 39, 39, 39, 81, 81, 81, 81, 111, 111, 111, 111, 141, 141, 141, 141, 152, 152, 152, 152, 183, 183, 183, 183, 196, 196, 196, 196, 234, 234, 234, 234, 262, 262, 262, 262, 288, 288, 288, 288, 314, 314, 314, 314, 431, 431, 431, 431], "q = (1/2, 0, 0)": [44, 44, 64, 64, 85, 85, 88, 88, 104, 104, 114, 114, 124, 124, 140, 140, 151, 151, 160, 160, 168, 168, 198, 198, 201, 201, 223, 223, 231, 231, 231, 231, 248, 248, 256, 256, 266, 266, 296, 296, 299, 299, 347, 347, 435, 435, 463, 463], "q = (0, 1/2, 1/2)": [53, 53, 66, 66, 74, 74, 82, 82, 96, 96, 124, 124, 144, 144, 147, 147, 163, 163, 174, 174, 175, 175, 190, 190, 194, 194, 199, 199, 230, 230, 233, 233, 247, 247, 252, 252, 277, 277, 284, 284, 304, 304, 335, 335, 403, 403, 470, 470], "q = (0, 0, 1/2)": [53, 53, 55, 55, 76, 76, 94, 94, 108, 108, 118, 118, 124, 124, 138, 138, 148, 148, 171, 171, 185, 185, 201, 201, 203, 203, 215, 215, 216, 216, 230, 230, 243, 243, 255, 255, 276, 276, 280, 280, 300, 300, 336, 336, 408, 408, 473, 473], "q = (1/2, 1/2, 0)": [72, 72, 72, 72, 80, 80, 80, 80, 104, 104, 104, 104, 144, 144, 144, 144, 149, 149, 149, 149, 180, 180, 180, 180, 218, 218, 218, 218, 241, 241, 241, 241, 248, 248, 248, 248, 267, 267, 267, 267, 334, 334, 334, 334, 448, 448, 448, 448]}, "dispersion_cm-1": {"(ζ, 0, 0)": {"ζ = 0": [0, 0, 0, 44, 67, 84, 88, 94, 94, 95, 100, 119, 121, 126, 129, 134, 141, 143, 160, 176, 179, 181, 189, 195, 196, 204, 213, 216, 216, 222, 227, 243, 251, 262, 265, 273, 273, 280, 304, 312, 313, 317, 323, 338, 415, 438, 460, 461], "ζ = 1/4*": [26, 36, 52, 63, 70, 74, 83, 93, 100, 107, 108, 111, 119, 130, 135, 141, 144, 154, 156, 172, 174, 178, 187, 194, 196, 202, 213, 219, 225, 226, 228, 245, 249, 255, 266, 266, 273, 276, 283, 289, 310, 322, 340, 340, 422, 441, 459, 463], "ζ = 1/2": [44, 44, 64, 64, 85, 85, 88, 88, 104, 104, 114, 114, 124, 124, 140, 140, 151, 151, 160, 160, 168, 168, 198, 198, 201, 201, 223, 223, 231, 231, 231, 231, 248, 248, 256, 256, 266, 266, 296, 296, 299, 299, 347, 347, 435, 435, 463, 463]}, "(0, ζ, 0)": {"ζ = 0": [0, 0, 0, 44, 67, 81, 84, 88, 94, 94, 100, 121, 126, 129, 134, 141, 143, 144, 160, 176, 176, 182, 189, 195, 196, 198, 213, 216, 216, 222, 227, 248, 251, 261, 265, 273, 273, 280, 304, 313, 317, 323, 338, 342, 415, 441, 444, 461], "ζ = 1/4*": [24, 25, 41, 60, 63, 76, 81, 83, 91, 91, 101, 106, 131, 133, 142, 143, 149, 151, 152, 166, 184, 185, 186, 193, 196, 196, 196, 211, 221, 234, 242, 243, 254, 259, 269, 269, 277, 278, 303, 315, 318, 319, 339, 342, 420, 442, 443, 453], "ζ = 1/2": [38, 38, 47, 47, 74, 74, 84, 84, 90, 90, 103, 103, 127, 127, 147, 147, 151, 151, 162, 162, 178, 178, 189, 189, 197, 197, 198, 198, 237, 237, 240, 240, 263, 263, 265, 265, 281, 281, 305, 305, 319, 319, 340, 340, 434, 434, 443, 443]}, "(0, 0, ζ)": {"ζ = 0": [0, 0, 0, 44, 67, 81, 84, 88, 94, 94, 95, 100, 121, 126, 129, 134, 143, 144, 160, 176, 179, 182, 189, 192, 195, 204, 213, 216, 216, 216, 227, 248, 251, 262, 265, 273, 273, 280, 304, 313, 317, 323, 338, 342, 352, 441, 461, 475], "ζ = 1/4*": [31, 41, 44, 67, 68, 74, 75, 96, 96, 104, 104, 111, 125, 126, 133, 138, 146, 156, 157, 183, 183, 186, 188, 192, 196, 204, 210, 214, 215, 219, 233, 239, 247, 253, 255, 265, 275, 283, 292, 296, 302, 308, 335, 343, 379, 430, 467, 475], "ζ = 1/2": [53, 53, 55, 55, 76, 76, 94, 94, 108, 108, 118, 118, 124, 124, 138, 138, 148, 148, 171, 171, 185, 185, 201, 201, 203, 203, 215, 215, 216, 216, 230, 230, 243, 243, 255, 255, 276, 276, 280, 280, 300, 300, 336, 336, 408, 408, 473, 473]}}, "density_of_states": {"bin_width_cm-1": 25, "percent_of_modes": [0, 3, 8, 7, 7, 9, 8, 10, 8, 8, 10, 5, 4, 4, 0, 0, 2, 3, 3, 0]}, "mean_frequency_cm-1": 204, "mean_frequency_by_element_cm-1": {"Bi": 105, "F": 237}, "debye_temperature_of_the_mean_frequency_K": 392, "widest_gap_cm-1": 0, "zero_point_energy_meV_per_atom": 38.0, "vibrational_free_energy_meV_per_atom": {"50 K": 37, "100 K": 34, "200 K": 17, "298 K": -10, "600 K": -134, "1000 K": -357}, "vibrational_entropy_J_per_K_mol_atoms": {"50 K": 3.2, "100 K": 9.9, "200 K": 21.9, "298 K": 30.5, "600 K": 47.0, "1000 K": 59.6}, "isochoric_heat_capacity_J_per_K_mol_atoms": {"50 K": 6.0, "100 K": 13.6, "200 K": 20.4, "298 K": 22.6, "600 K": 24.3, "1000 K": 24.7}, "isochoric_specific_heat_at_298_K_J_per_g_K": 0.341, "mean_on_site_force_constant_N_per_m": {"Bi": 186, "F": 74}, "rms_displacement_along_one_axis_at_298_K_Å": {"Bi": 0.087, "F": 0.119}, "rms_displacement_along_one_axis_at_0_K_Å": {"Bi": 0.032, "F": 0.068}, "rms_displacement_by_axis_at_298_K_Å": {"Bi": {"a": 0.084, "b": 0.081, "c": 0.096}, "F": {"a": 0.122, "b": 0.11, "c": 0.124}}}, "measured": ["Measured on BiF3 (phase not stated): heat capacity 85.8 J/(mol K) (298.15 K).", "Measured on BiF3 (phase not stated): heat capacity 86 J/(mol K).", "Measured on BiF3 (phase not stated): standard entropy 123 J/(mol K) (298 K).", "Measured on BiF3 (phase not stated): standard entropy 29.3 cal/(mol K) (298 K).", "Measured on BiF3 (phase not stated): standard entropy 123 J/(mol K), or 30.8 J/(K·mol of atoms) (298 K)."], "ground_state": {"method": "r²SCAN", "program": "dft", "energy_above_hull_meV_per_atom": 0, "magnetic_order": "none"}, "notes_on_the_results": {"notes": ["The zone's boundary is listed only where a wave doubles the cell. The softest mode there has 95% of its kinetic energy on Bi, and moves the atoms mostly along a. Bi moves furthest.", "The spectrum has no gap wider than 6 cm⁻¹."]}, "run_times": {"this_property": ["r²SCAN single point, 15 runs (16 atoms, 64 k-points): 16 to 35 s each on 4 vCPUs (AMD EPYC), summing to 6.4 min.", "r²SCAN single point, 45 runs (32 atoms, 32 k-points): 11 to 27 s each on 16 vCPUs (AMD EPYC), summing to 12 min.", "r²SCAN DFPT permittivity and Born charges with their ground state (16 atoms, 48 k-points, further k-points of its own for the field's response): 11 s on 16 vCPUs (AMD EPYC).", "phonopy, phonon spectrum and thermal properties from given force constants (16 atoms): 3 s on 4 vCPUs (AMD EPYC).", "phonopy, phonon density of states from given force constants (16 atoms): 1 s on 4 vCPUs (AMD EPYC).", "phonopy, phonon dispersion from given force constants (16 atoms): 1 s on 4 vCPUs (AMD EPYC).", "Together these used 3.6 vCPU-hours."]}}